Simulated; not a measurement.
{"formula": "La3ScMg", "space_group": "C2/m", "property": "orbital make-up of the electronic states", "method": {"name": "r²SCAN, with Löwdin's projections of the states", "program": "our DFT code", "known_error": "In our tests on 61 crystals, our DFT code and VASP agreed within 0.05 eV on a centre and 1 point on a share nine times in ten, but another choice of orbitals often changes a share by 10 to 60% of itself, and typically moves a centre by 0.1 eV, or by 0.3 for an early metal's d and 0.7 for a metal's p."}, "notes": ["Our DFT code projects the states on free atoms' orbitals, made orthogonal by Löwdin's method, and our own script averages over energy, so counts and shares are approximate.", "A shell's centre is the mean energy of the middle 80% of its filled states, over all its element's atoms, and its marks are the means around their 10% and 90% points. Its count includes its share of the bonds, so a formally empty shell has one too.", "Energies are from the Fermi level, and states are counted down to −12 eV, or −17 for La 5d and Sc 3d. A shell may have gaps between its marks, so its centre is a mean and needn't be a level. Weight in a distant band can pull a mark far out, and the centre too.", "Densities of states are of both spins, and are converged to about 5%, except beside narrow peaks and in dips. Those at the Fermi level are averaged over about 0.1 eV, so beside a steep edge they take in its tail.", "The rest of the states lies in shells that aren't named, such as most elements' outer s, or in no orbital, as between the atoms. Most metals' empty p shells aren't projected on, so their neighbours' counts and shares take in part of that weight.", "The d shells of La and Sc are wide enough to take in part of the neighbours' states, so their weight in the filled states and at the Fermi level can be too high.", "The f shell of La is empty in the free atom, so its count is mixed in from other states, and its weight in the filled states and at the Fermi level depends much on the projection."], "caution": "The crystal's structure or ground state is in some doubt; see the notes after the results.", "structure": {"cell": {"a": 24.389, "b": 3.626, "c": 7.267, "beta": 98.92}, "sites": [["La", "4i", 0.0057, 0, 0.2714], ["La", "4i", 0.2025, 0, 0.3399], ["La", "4i", 0.4016, 0, 0.9516], ["Sc", "4i", 0.2018, 0, 0.8614], ["Mg", "4i", 0.3918, 0, 0.428]], "relaxed_in": "r²SCAN", "starting_structure": "a calculated one from the Alexandria database"}, "values": {"filled_shells": {"La 5d": {"electrons_per_atom": 2.6, "centre_eV": -1.0, "lower_mark_eV": -2.3, "upper_mark_eV": -0.2}, "La 4f": {"electrons_per_atom": 0.1, "centre_eV": -0.6, "lower_mark_eV": -1.5, "upper_mark_eV": -0.1}, "Sc 3d": {"electrons_per_atom": 1.7, "centre_eV": -0.73, "lower_mark_eV": -1.8, "upper_mark_eV": -0.2}}, "states_at_the_fermi_level_per_eV_per_atom": 1.0, "mean_states_per_eV_per_atom_in_ranges_from_the_fermi_level": {"−1.5 to 0 eV": 1.26, "−0.3 to 0 eV": 1.2, "0 to 0.3 eV": 1.2, "0 to 1.5 eV": 1.51}, "shares_at_the_fermi_level_percent": {"La 5d": 60, "Sc 3d": 19, "La 4f": 7, "the rest": 14}, "states_at_the_fermi_level_per_eV_per_atom_of_its_element": {"La 5d": 0.99, "La 4f": 0.11, "Sc 3d": 0.96}}, "ground_state": {"method": "r²SCAN", "program": "our DFT code", "energy_above_hull_meV_per_atom": 100, "magnetic_order": "ferromagnetic", "kind_of_order_is_decided_in_this_method": false}, "notes_on_the_results": {"notes": ["Within 1.5 eV of the Fermi level the density of states, per eV and atom and averaged over about 0.1 eV, is highest (1.99) at the upper end of that range. Within 1.5 eV of the Fermi level it is lowest (0.95) at the lower end of that range.", "The remaining notes are on the crystal's structure and ground state.", "Started from a learned potential's guess instead, DFT relaxes the crystal into another form, with space group C2/m and 32.25 Å³ per atom, which is 38 meV per atom lower, and which the energy above the hull doesn't count.", "The magnetic order is undecided, since the lowest states are too close to rank with confidence. DFT often gives a metal weak moments that the real one lacks, so this one's may not be real."]}, "run_times": {"this_property": ["Our DFT code, r²SCAN single point with density of states (10 atoms, 500 k-points, 2,916-point k-mesh for the density of states, spin-polarised): 6.9 min on 16 vCPUs (AMD EPYC).", "Our DFT code, r²SCAN single point with density of states (10 atoms, 1,800 k-points, 2,916-point k-mesh for the density of states, spin-polarised): 51 min on 32 vCPUs (Intel Xeon).", "Our DFT code, r²SCAN single point with density of states, with its SCF unconverged (10 atoms, 1,800 k-points, 2,916-point k-mesh for the density of states, spin-polarised): 42 min on 16 vCPUs (Intel Xeon).", "Together these used 40 vCPU-hours."]}}